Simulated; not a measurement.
{"formula": "ScZrNi4Al2", "space_group": "P-6m2", "property": "surface energy and work function", "of": {"face": "(1 0 -1 1)", "terminations": ["half a plane of Al, with Sc at 0.28 Å beneath it as cut", "half a plane of Al, with Zr at 0.26 Å beneath it as cut"]}, "method": {"name": "r²SCAN on a slab", "program": "dft", "known_error": "In our r²SCAN tests, work functions were 0.2 eV too low on average and up to 0.7 (37 faces of 16 crystals), and five elements' mean surface energies within 21% of measurement; compounds' are untested."}, "notes": ["The slab has no spin, so any moment that Ni would take up at the face is left out.", "The surface stress is rough: in our test on one face of a metal, it went from 0.8 to 1.9 N/m with the mesh and the thickness.", "The cut leaves half of one plane on each side, and a face that ends in a whole plane can have very different values.", "The slab's two sides differ, so its energy and stress are their means, and any pair of numbers is in the order of the terminations.", "The slab is bare and stoichiometric. A learned potential (PET-OMat) chose its cut and starting positions, from which r²SCAN relaxed it, with its middle held. A reconstruction may have been missed, and no other thickness was tried."], "values": {"mean_surface_energy_J_per_m2": 2.15, "work_function_eV": [3.49, 3.62], "mean_tensile_surface_stress_averaged_over_directions_N_per_m": 1.4, "outer_atoms_move_out_from_slab_middle_A": [{"Al": -0.27}, {"Al": -0.26}]}, "structure": {"cell": {"a": 4.062, "c": 8.07}, "sites": [["Sc", "1a", 0, 0, 0], ["Zr", "1d", "1/3", "2/3", 0.5], ["Ni", "2g", 0, 0, 0.3344], ["Ni", "2h", "1/3", "2/3", 0.1688], ["Al", "2i", "2/3", "1/3", 0.2463]], "relaxed_in": "r²SCAN", "starting_structure": "a calculated one from the Open Quantum Materials Database", "slab": {"atoms": 64, "thickness_A": 12.9, "surface_cell": {"a": 8.12, "b": 9.03, "gamma": 77.0}}}, "ground_state": {"method": "r²SCAN", "program": "dft", "energy_above_hull_meV_per_atom": 22, "magnetic_order": "none"}, "notes_on_the_results": {"notes": ["The cut breaks 14.0 Ni–Al (2.43 to 2.45 Å), 9.8 Sc–Al (3.07 Å), 9.8 Zr–Al (3.11 Å), 8.4 Ni–Ni (2.70 Å), 8.4 Sc–Ni (2.70 to 2.71 Å) and 8.4 Zr–Ni (2.67 to 2.70 Å) bonds per nm², for the two new faces together.", "Another cut of this face gives 2.12 J/m², as the mean of its two sides."]}, "run_times": {"this_property": ["The learned potential PET-OMat, first guess at the structure, which DFT may not use (8 atoms): 10 s on 4 vCPUs (AMD EPYC).", "The learned potential PET-OMat, screening and relaxations of candidate slabs, 3 runs (at most 112 atoms): from 63 s (1 face) to 2.5 min (13 faces) on 16 vCPUs, summing to 5.1 min.", "r²SCAN relaxation in a fixed cell, 5 runs (cell with vacuum): from 11 s (16 atoms, 81 k-points, 4 steps) to 2.6 min (64 atoms, 20 k-points, 6 steps) on 16 vCPUs (AMD EPYC), summing to 5.0 min.", "r²SCAN single point, 7 runs: from 14 s (16 atoms, 196 k-points, cell with vacuum) to 8.0 min (64 atoms, 42 k-points, cell with vacuum) on 16 vCPUs, summing to 14 min.", "r²SCAN single point, 3 runs (8 atoms): from 36 s to 3.7 min (both of those: 1,764 k-points) on 4 vCPUs (Intel Xeon), summing to 6.3 min.", "Together these used 6.8 vCPU-hours.", "These runs were for 5 cuts of its faces together."]}}